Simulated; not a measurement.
{"subject": "Diffusion of one Al adatom at an A step (with a square microfacet) of Co(0001)", "series": ["Adatoms at an A step (with a square microfacet) of Co(0001), in which the adatom changes", "Al adatoms at an A step (with a square microfacet) of metals' close-packed faces, in which the substrate's metal changes"], "substrate": "The cell has Co₁₀₈ and one adatom, in 7.55 × 17.90 Å at 90°, and is 24.5 Å high. It was cut from the hcp crystal (a = 2.516 Å in RPBE, and r²SCAN+rVV10's c/a of 1.626), with close-packed rows along x, and its lowest 54 atoms are held. The slab is the vicinal (1 0 -1 8) face, whose straight steps have no kinks and lie only four or five rows apart. In RPBE the slab's moments of over 0.3 μB are all parallel. The clean slab was relaxed in each semilocal method, also from one random shake, which found nothing lower by over 0.02 eV. No other reconstruction was tried, whatever the real face does.", "method": {"RPBE": "Plane-wave PAW in the DFT code, with a cutoff of 420 eV (the middle of a smooth one), 4 × 2 k-points shifted off Γ, Gaussian smearing of 0.15 eV extrapolated to zero, and a dipole correction. Spin is collinear, with a free moment. Each site and saddle is converged to 0.03 eV/Å on DFT's own forces, and each saddle's DFT curvature along its path is negative or nearly zero, unless a doubt says otherwise. Forces had an SCF tolerance of 1e-6 eV an atom, which is looser than the default. Each energy had the default, and the program's search for lower electronic states. In a magnetic slab that search keeps the order of the slab's moments.", "r²SCAN+rVV10": "Converged in the same way at its own lattice constant (-2.1%), with a cutoff of 510 eV. RPBE's points didn't give its barriers, so it had a search of its own, from those paths.", "search": "The learned potential PET-OMat-S v1.0.0, corrected to this case's 34 RPBE points, proposed the structures. From 16 unlike places it found 4 sites and traced 3 paths between sites, and 1 exchange with one surface atom, of which DFT followed the lowest if it came within about 0.6 eV of the hops. Every energy here is DFT's, but which sites a saddle joins, and the stability of each point in other directions, rest on that corrected potential.", "left_out": "The energies have no zero-point or thermal part, and no spin–orbit coupling. The cell is neutral, and the surface has no defects but those named."}, "known_errors": ["Against 5 measured barriers along steps, r²SCAN+rVV10's median error is 35% (0.27 eV), and against 10 measured Ehrlich–Schwoebel barriers it is 0.15 eV (120% of their mean size), with 0.68 eV the worst. PBEsol's are 39% and 136%, and RPBE's 30% and 98%. Always guessing the median measured value would err by 18% and 0.05 eV (44%), so both miss our marks. It was noticed afterwards that one measured descent probably counts from a trap at the step's brink. Counted so, r²SCAN+rVV10's median error falls to 0.10 eV (85%), which still misses. Real steps have kinks, at which descent can be easier. On flat faces, mostly of metals, r²SCAN+rVV10's barriers have a median error of 26% against 87 measurements, which misses our mark of 20%.", "Against 26 measured adsorption energies of metal atoms, nearly all on metals, r²SCAN+rVV10's median error is 26% (0.53 eV; always guessing the measured median gives 15%), and it binds too strongly in 21. That misses our mark of 10%.", "A harder search from other starts, begun on another potential, was made for 7 random cases of this sort (1 slower one had not ended, and may do worse). It changed none of 27 barriers by over 0.03 eV, and 1 more had a value in only one of the searches. Rearranged structures are only met by chance, and it met one over 0.1 eV below the usual search's lowest in none of those cases.", "In 4 random cases at steps, one more layer with a finer k-mesh and more vacuum changed barriers by a mean of 0.02 eV (4% of their mean size) and at most 0.05 eV, and adsorption energies by a mean of 0.01 eV (1% or less of their mean size) and at most 0.01 eV. It changed one case's Ehrlich–Schwoebel barriers by more, from +0.09 to -0.06 eV by a hop, and from -0.07 to -0.16 by exchange. Wider terraces weren't tried. "], "meanings": "An adsorption energy is from the clean slab and the free atom, and is negative where the atom binds. The terrace's hop runs along the step, between the first and second rows behind the edge's own. A barrier for descending counts from the lowest site at the brink, or from the terrace's if the brink has none. An Ehrlich–Schwoebel barrier is the descent's saddle less that of the terrace's hop. In an exchange the adatom takes the place of an atom of the edge, and pushes it out to the step's foot. Exchange on the terrace and along the foot isn't covered, though on some (100) faces it is the terrace's easier move.", "energies_eV": {"barrier for hopping on the terrace": {"RPBE": 0.033}, "barrier for hopping along the step's foot": {"RPBE": 0.312, "r²SCAN+rVV10": 0.226}, "barrier for descending by a hop": {"RPBE": 0.503, "r²SCAN+rVV10": 0.683}, "Ehrlich–Schwoebel barrier, by a hop": {"RPBE": 0.497, "r²SCAN+rVV10": 0.601}, "barrier for descending by exchange": {"RPBE": 0.406, "r²SCAN+rVV10": 0.381}, "Ehrlich–Schwoebel barrier, by exchange": {"RPBE": 0.401, "r²SCAN+rVV10": 0.3}, "energy at the step's foot, from the terrace": {"RPBE": -0.74, "r²SCAN+rVV10": -0.73}, "adsorption energy at the step's foot": {"RPBE": -3.949, "r²SCAN+rVV10": -4.57}}, "rates_per_second": {"about": "At 25, 100, 250 and 400 °C, for crossing one copy of that saddle from the site that its barrier counts from, by transition-state theory with no tunnelling or recrossing. Every method takes RPBE's prefactors, which treat the adatom alone, on a held slab, as a quantum harmonic oscillator. The prefactors haven't been checked against measurements, and an error of 0.1 eV in a barrier changes a rate 49-fold at 25 °C and 5.6-fold at 400 °C.", "hopping on the terrace": {"prefactor": "2.1e12, 2.1e12, 2.1e12, 2.1e12 (from vibrations of 3.1, 3.3 and 8.0 THz at the site, and 4.8 and 8.1 THz across the saddle)", "RPBE": "5.7e11, 7.4e11, 9.9e11, 1.2e12", "r²SCAN+rVV10": "1.8e11, 2.9e11, 5.1e11, 7.0e11"}, "hopping along the step's foot": {"prefactor": "4.7e12, 4.6e12, 4.6e12, 4.6e12 (from vibrations of 4.4, 6.4 and 7.4 THz at the site, and 5.8 and 7.8 THz across the saddle)", "RPBE": "2.5e7, 2.8e8, 4.6e9, 2.1e10", "r²SCAN+rVV10": "7.1e8, 4.1e9, 3.1e10, 9.3e10"}, "descending by a hop": {"prefactor": "1.8e12, 1.8e12, 1.8e12, 1.8e12 (from vibrations of 1.5, 4.5 and 8.1 THz at the site, and 4.1 and 7.5 THz across the saddle)", "RPBE": "5.7e3, 2.9e5, 2.6e7, 3.1e8", "r²SCAN+rVV10": "5.2e0, 1.1e3, 4.7e5, 1.4e7"}, "descending by exchange": {"prefactor": "2.1e12, 2.1e12, 2.1e12, 2.1e12 (assumed to be that for hopping on the terrace, so these rates may be tenfold off or more)", "RPBE": "2.8e5, 6.8e6, 2.5e8, 1.9e9", "r²SCAN+rVV10": "7.5e5, 1.5e7, 4.4e8, 2.9e9"}}, "sites_and_saddles_in_RPBE": {"terrace site": {"nearest_neighbours_A": "2 Co at 2.41, 1 Co at 2.43", "distance_beyond_the_edge's_row_A": -2.81, "height_over_the_edge's_row_A": 1.95, "most_displaced_atom_of_the_slab": "Co, by 0.05 Å", "adatom's_Bader_charge_e": 0.83, "adatom's_Hirshfeld_moment_muB_along_the_top_layer's": -0.05, "change_in_the_work_function_eV": -0.15, "atoms_around_the_adatom_A": "Al 0.00 0.00 0.00; Co -1.29 1.11 -1.70; Co 1.30 1.11 -1.70; Co 0.00 -1.07 -2.18; Co 0.00 3.13 -1.24; Co -2.50 -1.03 -2.15; Co 2.50 -1.02 -2.16; Co 0.00 0.82 -3.77"}, "saddle on the terrace": {"energy_over_the_terrace_site_eV": 0.033, "nearest_neighbours_A": "1 Co at 2.34, 1 Co at 2.36, 1 Co at 2.76", "distance_beyond_the_edge's_row_A": -3.21, "height_over_the_edge's_row_A": 1.96, "most_displaced_atom_of_the_slab": "Co, by 0.11 Å", "adatom's_Bader_charge_e": 0.81, "adatom's_Hirshfeld_moment_muB_along_the_top_layer's": -0.02, "change_in_the_work_function_eV": -0.16, "adatom's_rough_share_of_the_motion_along_the_path": 0.98, "atoms_around_the_adatom_A": "Al 0.00 0.00 0.00; Co -0.58 1.57 -1.64; Co 0.77 -0.68 -2.12; Co -1.75 -0.63 -2.04; Co 1.94 1.44 -1.57; Co -3.06 1.47 -1.62; Co -0.52 -2.76 -2.57; Co 0.71 3.58 -1.17; Co 3.25 -0.64 -2.09; Co 0.72 1.22 -3.69"}, "site at the brink": {"energy_over_the_terrace_site_eV": 0.027, "nearest_neighbours_A": "2 Co at 2.36, 1 Co at 2.62", "distance_beyond_the_edge's_row_A": -1.83, "height_over_the_edge's_row_A": 1.98, "most_displaced_atom_of_the_slab": "Co, by 0.07 Å", "adatom's_Bader_charge_e": 0.81, "adatom's_Hirshfeld_moment_muB_along_the_top_layer's": 0.03, "change_in_the_work_function_eV": -0.15, "atoms_around_the_adatom_A": "Al 0.00 0.00 0.00; Co -1.31 0.14 -1.96; Co 1.31 0.14 -1.96; Co 0.00 2.17 -1.46; Co 0.00 -1.96 -2.38; Co 2.50 2.24 -1.51; Co -2.50 2.25 -1.51; Co 2.52 -1.97 -2.42; Co -2.52 -1.97 -2.42; Co 0.00 -0.12 -4.03"}, "saddle of the descent by a hop": {"energy_over_the_terrace_site_eV": 0.53, "nearest_neighbours_A": "2 Co at 2.38", "distance_beyond_the_edge's_row_A": 0.9, "height_over_the_edge's_row_A": 1.78, "most_displaced_atom_of_the_slab": "Co, by 0.05 Å", "adatom's_Bader_charge_e": 0.72, "adatom's_Hirshfeld_moment_muB_along_the_top_layer's": -0.08, "change_in_the_work_function_eV": -0.11, "adatom's_rough_share_of_the_motion_along_the_path": 0.97, "atoms_around_the_adatom_A": "Al 0.00 0.00 0.00; Co -1.28 -0.51 -1.94; Co 1.29 -0.51 -1.94; Co 0.01 -2.56 -2.35; Co -1.25 1.44 -3.41; Co 1.27 1.44 -3.41; Co 0.01 -0.69 -4.00"}, "saddle of the descent by exchange": {"energy_over_the_terrace_site_eV": 0.433, "nearest_neighbours_A": "1 Co at 2.37, 1 Co at 2.38, 1 Co at 2.50, 1 Co at 2.60", "distance_beyond_the_edge's_row_A": -0.62, "height_over_the_edge's_row_A": 1.4, "most_displaced_atom_of_the_slab": "Co, by 1.20 Å, with its neighbours 1 Co at 2.21, 1 Co at 2.30, 1 Al at 2.37, 1 Co at 2.56, 1 Co at 2.63 Å", "adatom's_Bader_charge_e": 0.91, "adatom's_Hirshfeld_moment_muB_along_the_top_layer's": -0.1, "change_in_the_work_function_eV": -0.05, "adatom's_rough_share_of_the_motion_along_the_path": 0.3, "atoms_around_the_adatom_A": "Al 0.00 0.00 0.00; Co -0.88 1.92 -1.06; Co 1.05 -1.33 -1.67; Co -1.50 -1.15 -1.63; Co 2.17 0.83 -1.17; Co -2.91 0.84 -1.17; Co 0.94 0.70 -3.18; Co -1.52 0.73 -3.22; Co -0.26 -3.30 -2.15; Co -0.26 -1.42 -3.74; Co 3.50 -1.23 -1.68; Co -0.18 2.91 -2.92"}, "site at the step's foot": {"energy_over_the_terrace_site_eV": -0.74, "nearest_neighbours_A": "1 Co at 2.46, 2 Co at 2.48, 2 Co at 2.54", "distance_beyond_the_edge's_row_A": 2.25, "height_over_the_edge's_row_A": 0.04, "most_displaced_atom_of_the_slab": "Co, by 0.07 Å", "adatom's_Bader_charge_e": 0.96, "adatom's_Hirshfeld_moment_muB_along_the_top_layer's": -0.13, "change_in_the_work_function_eV": -0.02, "atoms_around_the_adatom_A": "Al 0.00 0.00 0.00; Co 0.00 1.87 -1.60; Co 1.30 -0.27 -2.10; Co -1.30 -0.27 -2.10; Co -1.26 -2.14 -0.52; Co 1.26 -2.14 -0.52; Co -2.50 1.84 -1.63; Co 2.51 1.84 -1.63; Co 0.00 -2.40 -2.59; Co 0.00 0.88 -3.87"}, "saddle along the step's foot": {"energy_over_the_terrace_site_eV": -0.428, "nearest_neighbours_A": "1 Co at 2.36, 1 Co at 2.49, 2 Co at 2.59", "distance_beyond_the_edge's_row_A": 2.54, "height_over_the_edge's_row_A": 0.03, "most_displaced_atom_of_the_slab": "Co, by 0.19 Å", "adatom's_Bader_charge_e": 0.86, "adatom's_Hirshfeld_moment_muB_along_the_top_layer's": -0.09, "change_in_the_work_function_eV": -0.02, "adatom's_rough_share_of_the_motion_along_the_path": 0.93, "atoms_around_the_adatom_A": "Al 0.00 0.00 0.00; Co 0.00 -0.60 -2.29; Co 0.00 -2.42 -0.59; Co -1.24 1.55 -1.65; Co 1.25 1.55 -1.65; Co -2.50 -0.54 -2.07; Co 2.51 -0.54 -2.07; Co -2.49 -2.43 -0.58; Co 2.50 -2.44 -0.58; Co 0.00 3.66 -1.21; Co -1.26 -2.69 -2.66; Co 1.26 -2.69 -2.66; Co -1.27 0.61 -3.95; Co 1.27 0.61 -3.95"}}, "clean_surface": {"work_function_eV": {"RPBE": 4.43, "r²SCAN+rVV10": 4.72}, "largest_Hirshfeld_moment_of_an_atom_muB": {"RPBE": 1.9, "r²SCAN+rVV10": 2.0}}, "free_atom": {"moment_muB": {"RPBE": 1.0, "r²SCAN+rVV10": 1.0}}, "run_times": ["r²SCAN+rVV10 relaxation of a bulk metal in the DFT code (2 atoms): 14 s on 8 vCPUs (AMD EPYC).", "r²SCAN+rVV10 relaxation of a clean slab (108 atoms): 966 s on 16 vCPUs (AMD EPYC).", "RPBE relaxation of a bulk metal in the DFT code (2 atoms): 13 s on 8 vCPUs (AMD EPYC).", "RPBE relaxation of a clean slab, 2 runs (108 atoms): 85 to 356 s each on 16 vCPUs (AMD EPYC).", "search for sites and paths on the learned potential PET-OMat-S v1.0.0 (109 atoms): 263 s on 8 vCPUs (AMD EPYC).", "RPBE single points that steer the search in the DFT code, 6 runs (109 atoms): 198 to 598 s each on 16 vCPUs (AMD EPYC, AMD EPYC 9755, Intel Xeon, Intel Xeon 6975P-C).", "search for sites and paths on the learned potential PET-OMat-S v1.0.0, corrected to the DFT points so far, 11 runs (109 atoms): 169 to 640 s each on 8 vCPUs (AMD EPYC, Intel Xeon).", "RPBE points that settle a minimum, and its search for lower states, in the DFT code, 4 runs (109 atoms): 444 to 925 s each on 16 vCPUs (AMD EPYC).", "RPBE points that settle a saddle, and its search for lower states, in the DFT code, 4 runs (109 atoms): 655 to 981 s each on 16 vCPUs (Intel Xeon).", "RPBE single point of a clean slab, with the search for lower states, in the DFT code (108 atoms): 339 s on 16 vCPUs (AMD EPYC).", "RPBE states of a free atom in the DFT code (1 atoms): 41 s on 8 vCPUs (AMD EPYC).", "RPBE single points for the adatom's vibrations in the DFT code, 6 runs (109 atoms): 855 to 2,403 s each on 16 vCPUs (AMD EPYC, AMD EPYC 9755, Intel Xeon, Intel Xeon 6975P-C).", "r²SCAN+rVV10 single point of a clean slab, with the search for lower states, in the DFT code (108 atoms): 1,022 s on 16 vCPUs (AMD EPYC).", "r²SCAN+rVV10 states of a free atom in the DFT code (1 atoms): 249 s on 8 vCPUs (AMD EPYC).", "r²SCAN+rVV10 points that settle a minimum, and its search for lower states, in the DFT code, 3 runs (109 atoms): 613 to 5,017 s each on 32 vCPUs (AMD EPYC, Intel Xeon).", "r²SCAN+rVV10 points that settle a saddle, and its search for lower states, in the DFT code, 4 runs (109 atoms): 977 to 3,100 s each on 32 vCPUs (AMD EPYC, Intel Xeon).", "r²SCAN+rVV10 single points that steer the search in the DFT code, 2 runs (109 atoms): 376 to 909 s each on 16 vCPUs (AMD EPYC, Intel Xeon).", "r²SCAN+rVV10 points that settle a minimum, and its search for lower states, in the DFT code (109 atoms): 1,443 s on 16 vCPUs (AMD EPYC).", "r²SCAN+rVV10 points that settle a saddle, and its search for lower states, in the DFT code, 2 runs (109 atoms): 3,078 to 3,311 s each on 16 vCPUs (AMD EPYC, Intel Xeon)."]}